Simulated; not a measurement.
{"property": "adsorption energy", "adsorbate": "SiH3", "adsorbate_name": "silyl radical", "adsorbate_formula": "H3Si", "surface": "bare Mo(110)", "series": ["Adsorption of SiHx on bare Mo(110), changing the number of H", "Adsorption of SiH3 on the close-packed faces of bare metals, changing the metal", "Adsorption of SiH3 on the metals, nitrides and oxides that meet in selective deposition, changing the surface"], "definition": "The energy of the slab with one adsorbate, less those of the relaxed clean slab and the free adsorbate, so that a negative one means binding. It has no zero-point, thermal or spin–orbit term.", "method": "Plane-wave PAW DFT, with a dipole correction and Gaussian smearing of 0.2 eV, extrapolated to none. r²SCAN+rVV10 relaxed the slabs at a cutoff of 570 eV with a Γ-centred 3×3 mesh. rev-vdW-DF2, vdW-DF2 and RPBE each relaxed the lowest structure and its references again, with no search of its own (so a looser form may be lower in it) and with the slab scaled to its own lattice, at 510 eV (570 for vdW-DF2). The free adsorbate is in a box, at Γ with 0.01 eV of smearing. The DFT code's cutoffs are the middle of a smooth edge, and its single points have its search for lower electronic states. The slab's runs have no spin, and that with the adsorbate was tested for a magnetic state.", "slab": "The slab was cut from the bulk crystal, with 4 atomic layers. The lowest 2 are held at the bulk's places. Its cell has 64 Mo, and one adsorbate on one side, which is 0.89 per nm².", "search": "The learned potential PET-MAD with D3 and another learned potential proposed poses from 208 starts and 48 further moves. DFT took a few steps in 9 trials, and went on to relax 5. The search was for the whole molecule, and didn't look for its reactions, whose products may lie much lower. Starts were put in contact, so a barrier may lie between the gas and a structure here.", "known_errors": "Against 21 measured energies of atoms, CH₃, CO and NO on late transition metals, most at a higher coverage than ours, r²SCAN+rVV10 failed our check. It missed them by 0.55 eV on average (23% of their mean), always binding too strongly, and changes between like cases by 0.14 eV (38%). The other methods' errors in the energies were 20% in rev-vdW-DF2, 8% in vdW-DF2 and 8% in RPBE. For CO and NO alone r²SCAN+rVV10's error was 51%, and it put CO on another site on 4 of 5 metals where it is measured on top. None of those adsorbates had Si. Against the RPA on its own structures, on Cu, Ru, Mo and TiN, r²SCAN+rVV10 bound molecules more strongly by 0.42 eV on average (44%, in 38 cases), and atoms and radicals by 0.45 eV (12%, in 17). rev-vdW-DF2 did so by 21% and 13%. In 70 random cases, two searches that were at least as thorough as this one differed by over 0.05 eV in five (by up to 1.2 eV, or about 50%), and in a sixth only one of them found a minimum with the molecule whole. So a lower structure is missed in a few per cent or more. In 25 cases, 1.3 to 2 times the area moved the energy by 0.02 eV on average (1%), and 0.19 at most. On ten metallic faces two more held layers moved CO's and O's energies by 0.06 eV on average (2%), and by 0.13 at most.", "adsorption_energy_eV": {"r²SCAN+rVV10": -4.03, "rev-vdW-DF2": -3.79, "vdW-DF2": -2.82, "RPBE": -3.23}, "agreement": "The 4 functionals agree on the sign. They span 1.21 eV, or 30% of r²SCAN+rVV10's value.", "lower_product_from_another_start": {"about": "So in r²SCAN+rVV10 the whole adsorbate is at best metastable. The barrier to this wasn't calculated and may be high, and other products may lie lower.", "binding": "It is split into SiH (bonded to the surface's Mo) and 2 × H (bonded to the surface's Mo). Within the adsorbate 2 Si–H bonds opened.", "energy_from_the_same_zero_eV": {"r²SCAN+rVV10": -4.9, "rev-vdW-DF2": -4.57, "vdW-DF2": -3.48, "RPBE": -3.96}}, "in_r²SCAN+rVV10": {"geometry": {"about": "A bond here is a distance within 0.4 Å of the sum of two covalent radii, or 0.3 Å with H.", "binding": "Its Si is bonded to 3 Mo of the surface; 2 of its H are each bonded to 1 Mo of the surface.", "bonds_to_the_surface": {"adsorbate Si (which had bonds to 3 H) to surface Mo": {"ang": [2.52, 2.52, 2.57], "bond_index_ICOBI": [0.41, 0.41, 0.54]}, "adsorbate H (which had bonds to 1 Si) to surface Mo": {"ang": [1.84, 1.84], "bond_index_ICOBI": [0.3, 0.3]}}, "height_of_its_lowest_Si_over_the_outermost_Mo_ang": 1.92, "its_most_changed_bonds_free_and_adsorbed_ang": {"Si–H": [[1.482, 1.711], [1.482, 1.711], [1.482, 1.485]]}, "angles_free_and_adsorbed_deg": {"at its bonded Si": [[111.5, 111.5, 111.5], [92.9, 92.9, 116.7]]}, "largest_move_in_the_slab_but_for_H_ang": {"Mo": 0.09}, "shortest_distance_to_its_periodic_images_ang": 9.35}, "parts_of_the_energy_eV": {"straining_the_slab": 0.12, "straining_the_adsorbate": 0.98, "joining_the_two_in_those_shapes": -5.13}, "rVV10's_term_within_the_whole_eV": -0.25, "bader_charges_e": {"net_on_the_adsorbate's_atoms": -0.61, "at_its_closest_bonds_before_and_after": {"adsorbate Si (which had bonds to 3 H)": [2.07, 1.23], "adsorbate H (which had bonds to 1 Si)": [-0.69, -0.59], "surface Mo": [-0.07, 0.14]}}, "dipole_of_the_free_adsorbate_debye": 0.02, "work_function_clean_and_covered_eV": [4.74, 4.61], "d_band_centre_of_the_clean_site_from_the_fermi_level_eV": {"Mo": -0.22}, "moments_muB": {"free_adsorbate": 1.0, "clean_slab": 0.0, "slab_with_the_adsorbate": 0.0, "of_which_on_the_adsorbate_by_hirshfeld": 0.0}, "vibrations": {"about": "Harmonic and unscaled. The slab is fixed but for atoms bonded to the adsorbate (unless 6.5 or more times as heavy as their partner), so some modes are partly the slab's. The zero-point change is with all of it fixed. The adsorbed list has only modes with over 12% of their kinetic energy on the adsorbate. Modes against the surface are rough, and those under 100 cm⁻¹ aren't listed.", "free_per_cm": [2242, 2241, 2203, 932, 931, 718], "adsorbed_per_cm": [2194, 1518, 1509, 1060, 1059, 651, 492, 366, 345, 277, 274, 154, 142, 117], "change_of_zero_point_energy_on_adsorption_eV": 0.03}, "structure": {"about": "In Å, from the slab's nearest atom, with z along the outward normal.", "cell_ang": [[10.891, 0.0, 0.0], [-3.63, 10.268, 0.0], [0.0, 0.0, 24.0]], "adsorbate": ["Si 1.32 1.00 1.89", "H 1.31 1.01 3.38", "H -0.25 0.33 1.80", "H 1.43 2.71 1.80"], "nearest_atoms_of_the_slab": ["Mo 0.00 0.00 0.00", "Mo 1.82 2.58 0.00", "Mo 2.77 -0.03 0.04", "Mo -0.94 2.60 -0.04", "Mo 0.91 5.15 -0.04", "Mo -2.72 0.01 -0.04", "Mo 0.94 -2.57 -0.05", "Mo 4.56 2.55 -0.05", "Mo -1.80 -2.57 -0.05", "Mo 3.64 5.14 -0.05"]}}, "as_the_other_functionals_relaxed_it": {"rev-vdW-DF2": {"lattice_longer_by_percent": 0.1, "bond_from_its_Si_to_Mo_ang": 2.54}, "vdW-DF2": {"lattice_longer_by_percent": 2.7, "bond_from_its_Si_to_Mo_ang": 2.56}, "RPBE": {"lattice_longer_by_percent": 1.0, "bond_from_its_Si_to_Mo_ang": 2.54}}, "orbital_levels_from_the_vacuum_eV": {"about": "An empty level within 1.2 eV of the vacuum is left out.", "r²SCAN+rVV10": {"free_adsorbate": {"highest_filled": -5.62, "lowest_empty": -2.9}}}, "runs_below": "They are those on the slab with its adsorbate, and any that ran out of memory. The references' had like inputs, and are left out with their warnings. The first steps were stopped after six on purpose, which the DFT code can call a failure.", "run_times": ["relaxations with a learned potential, and not DFT (68 atoms): 12 s on one shared H100.", "search for poses with the learned potential PET-MAD-S 1.6.0 and D3 (68 atoms): 445 s on 16 vCPUs (Intel Xeon).", "r²SCAN+rVV10 first steps from several poses in the DFT code, 3 runs (68 atoms): 422 to 4,627 s each on 8 vCPUs (AMD EPYC, Intel Xeon).", "r²SCAN+rVV10 relaxation, 2 runs (68 atoms): 336 to 384 s each on 8 vCPUs (AMD EPYC, Intel Xeon).", "r²SCAN+rVV10 forces at displaced structures, for vibrations, in the DFT code (68 atoms): 3,955 s on 8 vCPUs (AMD EPYC).", "r²SCAN+rVV10 single point (68 atoms): 883 s on 16 vCPUs (AMD EPYC).", "r²SCAN+rVV10 single point, 2 runs (68 atoms): 404 to 629 s each on 8 vCPUs (AMD EPYC, Intel Xeon).", "rev-vdW-DF2 relaxation, 2 runs (68 atoms): 156 to 369 s each on 8 vCPUs (AMD EPYC, Intel Xeon).", "rev-vdW-DF2 single point, 2 runs (68 atoms): 82 to 131 s each on 8 vCPUs (AMD EPYC, Intel Xeon).", "vdW-DF2 relaxation, 2 runs (68 atoms): 264 to 453 s each on 8 vCPUs (AMD EPYC, Intel Xeon).", "vdW-DF2 single point, 2 runs (68 atoms): 277 to 529 s each on 8 vCPUs (Intel Xeon).", "RPBE relaxation, 2 runs (68 atoms): 104 to 187 s each on 8 vCPUs (AMD EPYC).", "RPBE single point, 2 runs (68 atoms): 121 to 225 s each on 8 vCPUs (Intel Xeon)."]}